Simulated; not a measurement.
{"material": "amorphous Sc₀.₆Tm₀.₄O₁.₀₉N₀.₂₇ on GaN", "family": "amorphous insulators on GaN and silicon carbide", "design": {"channel": "GaN", "host": "Sc", "guest": "Tm", "share": 0.4, "nitrogen": 0.2}, "what": "one periodic stack of amorphous Sc₀.₆Tm₀.₄O₁.₀₉N₀.₂₇ and GaN(0001), with two interfaces", "formula": "Ga120Sc28Tm19H18N135O57", "method": "Quenched from the melt with the learned potential PET-MAD, and partly relaxed in r²SCAN (our DFT code) with the channel's inner planes held. The barriers use this stack's line-up, HSE06 edges for the channel, and dielectric-dependent PBE0 edges for the vibrating glass. The channel is two mirrored halves, whose backs are capped with hydrogen and face each other across a gap.", "check_against_measurements": {"summary": "Barriers for holes were compared with 18 photoemission values from three groups, mostly of simple oxides on GaN. A change of insulator within one group's values was 0.63 eV off, against 1.03 eV for predicting no change, but among the metal oxides alone it was hardly better than predicting no change. Barriers for electrons failed the same check (1.6 eV off, no better than no change), and oxynitrides, the interface's own dipole and the other properties are unchecked.", "properties": {"barrier for holes": {"bar": "missed, with an error in a change of 0.63 eV, where 0.5 was allowed and predicting no change gives 1.03", "least_change_taken_as_resolved": "0.65 eV"}}, "failed": {"barrier for electrons": "an error in a change of 1.63 eV, against a bar of 0.50 and 1.60 for predicting no change"}}, "known_limit": "Against 12 measured cases on GaN and SiC, ten of this method's conduction edges were within about 0.8 eV, as often high as low. MgO's was about 3 eV too low, and that of an oxide of Al and Ti 1.5 eV too high. So a change in the barrier for electrons between insulators was no better than predicting none. Where our DFT code holds a lanthanide's 4f shell in the core, it uses pslibrary's PAW files with an added f projector. That projector was set by agreement with VASP, so a repeat in VASP isn't wholly independent.", "caveats": ["The learned potential treated Tm as Lu. DFT has Tm with its 4f shell in the core, so the edges leave out any 4f levels.", "By our own rule, a cell is partly crystallised if its cations' strongest Bragg peak is over half a perfect crystal's. Glassy ones have 0.15 to 0.4 of it, and some lie between.", "The hybrid's gaps of these glasses can miss those of real films by about 2 eV either way. Silica's is 9.9 eV against a measured 8.9 (Afanas'ev and Stesmans, 2000), and MgO's barriers on GaN are 2.3 eV for holes and 0.1 for electrons, against a measured 1.2 and 2.8 (Supardan and colleagues, 2019)."], "quench_ps": 13.8, "partly_crystallised": false, "strongest_bragg_peak_of_the_cations": 0.468, "barriers_ev": {"electrons": 1.019, "holes": 0.19}, "r2scan_gap_at_one_k_point_ev": 1.662, "largest_force_left_ev_angstrom": 0.095, "structure_from_learned_potential": {"lattice_angstrom": [[9.567, 5.524, 0.0], [-9.567, 5.524, 0.0], [0.0, 0.0, 44.773]], "sites_fractional": [["Ga", 1.0, 0.4982, 0.6274], ["Ga", 0.1663, 0.8276, 0.6273], ["Ga", 0.0014, 0.996, 0.6255], ["Ga", 0.1688, 0.3329, 0.6253], ["Ga", 0.333, 0.6629, 0.6258], ["Ga", 0.3371, 0.1652, 0.6248], ["Ga", 0.5012, 0.4973, 0.6268], ["Ga", 0.6692, 0.8313, 0.6256], ["Ga", 0.5025, 0.9981, 0.6247], ["Ga", 0.669, 0.3334, 0.6271], ["Ga", 0.8348, 0.6627, 0.626], ["Ga", 0.8353, 0.1659, 0.6256], ["N", 0.1676, 0.6631, 0.6118], ["N", 0.334, 0.9961, 0.6122], ["N", 0.1678, 0.1642, 0.6125], ["N", 0.3348, 0.4983, 0.6118], ["N", 0.5013, 0.8301, 0.6124], ["N", 0.502, 0.3316, 0.6116], ["N", 0.6689, 0.6652, 0.6122], ["N", 0.8356, 0.9988, 0.6123], ["N", 0.6687, 0.1654, 0.6121], ["N", 0.8348, 0.4983, 0.6117], ["N", 0.0009, 0.8304, 0.6122], ["N", 0.0013, 0.3314, 0.6121], ["Ga", 0.1665, 0.6659, 0.5686], ["Ga", 0.333, 0.999, 0.5685], ["Ga", 0.1668, 0.1664, 0.5684], ["Ga", 0.3338, 0.4999, 0.5684], ["Ga", 0.5, 0.8326, 0.5684], ["Ga", 0.5007, 0.3335, 0.5684], ["Ga", 0.667, 0.6661, 0.5686], ["Ga", 0.8337, 0.9999, 0.5684], ["Ga", 0.6672, 0.1673, 0.5684], ["Ga", 0.8337, 0.4999, 0.5685], ["Ga", 0.0002, 0.8325, 0.5686], ["Ga", 0.0002, 0.3337, 0.5685], ["N", 0.0, 0.5, 0.5544], ["N", 0.1667, 0.8333, 0.5544], ["N", 0.0, 0.0, 0.5544], ["N", 0.1667, 0.3333, 0.5544], ["N", 0.3333, 0.6667, 0.5544], ["N", 0.3333, 0.1667, 0.5544], ["N", 0.5, 0.5, 0.5544], ["N", 0.6667, 0.8333, 0.5544], ["N", 0.5, 0.0, 0.5544], ["N", 0.6667, 0.3333, 0.5544], ["N", 0.8333, 0.6667, 0.5544], ["N", 0.8333, 0.1667, 0.5544], ["Ga", 0.0, 0.5, 0.5106], ["Ga", 0.1667, 0.8333, 0.5106], ["Ga", 0.0, 0.0, 0.5106], ["Ga", 0.1667, 0.3333, 0.5106], ["Ga", 0.3333, 0.6667, 0.5106], ["Ga", 0.3333, 0.1667, 0.5106], ["Ga", 0.5, 0.5, 0.5106], ["Ga", 0.6667, 0.8333, 0.5106], ["Ga", 0.5, 0.0, 0.5106], ["Ga", 0.6667, 0.3333, 0.5106], ["Ga", 0.8333, 0.6667, 0.5106], ["Ga", 0.8333, 0.1667, 0.5106], ["N", 0.1667, 0.6667, 0.4963], ["N", 0.3333, 1.0, 0.4963], ["N", 0.1667, 0.1667, 0.4963], ["N", 0.3333, 0.5, 0.4963], ["N", 0.5, 0.8333, 0.4963], ["N", 0.5, 0.3333, 0.4963], ["N", 0.6667, 0.6667, 0.4963], ["N", 0.8333, 1.0, 0.4963], ["N", 0.6667, 0.1667, 0.4963], ["N", 0.8333, 0.5, 0.4963], ["N", 0.0, 0.8333, 0.4963], ["N", 1.0, 0.3333, 0.4963], ["Ga", 0.1667, 0.6667, 0.4526], ["Ga", 0.3333, 1.0, 0.4526], ["Ga", 0.1667, 0.1667, 0.4526], ["Ga", 0.3333, 0.5, 0.4526], ["Ga", 0.5, 0.8333, 0.4526], ["Ga", 0.5, 0.3333, 0.4526], ["Ga", 0.6667, 0.6667, 0.4526], ["Ga", 0.8333, 1.0, 0.4526], ["Ga", 0.6667, 0.1667, 0.4526], ["Ga", 0.8333, 0.5, 0.4526], ["Ga", 0.0, 0.8333, 0.4526], ["Ga", 1.0, 0.3333, 0.4526], ["N", 0.0, 0.5, 0.4383], ["N", 0.1667, 0.8333, 0.4383], ["N", 0.0, 0.0, 0.4383], ["N", 0.1667, 0.3333, 0.4383], ["N", 0.3333, 0.6667, 0.4383], ["N", 0.3333, 0.1667, 0.4383], ["N", 0.5, 0.5, 0.4383], ["N", 0.6667, 0.8333, 0.4383], ["N", 0.5, 0.0, 0.4383], ["N", 0.6667, 0.3333, 0.4383], ["N", 0.8333, 0.6667, 0.4383], ["N", 0.8333, 0.1667, 0.4383], ["Ga", 0.0, 0.5, 0.3946], ["Ga", 0.1667, 0.8333, 0.3946], ["Ga", 0.0, 0.0, 0.3946], ["Ga", 0.1667, 0.3333, 0.3946], ["Ga", 0.3333, 0.6667, 0.3946], ["Ga", 0.3333, 0.1667, 0.3946], ["Ga", 0.5, 0.5, 0.3946], ["Ga", 0.6667, 0.8333, 0.3946], ["Ga", 0.5, 0.0, 0.3946], ["Ga", 0.6667, 0.3333, 0.3946], ["Ga", 0.8333, 0.6667, 0.3946], ["Ga", 0.8333, 0.1667, 0.3946], ["N", 0.1667, 0.6667, 0.3803], ["N", 0.3333, 1.0, 0.3803], ["N", 0.1667, 0.1667, 0.3803], ["N", 0.3333, 0.5, 0.3803], ["N", 0.5, 0.8333, 0.3803], ["N", 0.5, 0.3333, 0.3803], ["N", 0.6667, 0.6667, 0.3803], ["N", 0.8333, 1.0, 0.3803], ["N", 0.6667, 0.1667, 0.3803], ["N", 0.8333, 0.5, 0.3803], ["N", 0.0, 0.8333, 0.3803], ["N", 1.0, 0.3333, 0.3803], ["H", 0.3333, 1.0, 0.3576], ["H", 0.1667, 0.1667, 0.3576], ["H", 0.3333, 0.5, 0.3576], ["H", 0.5, 0.8333, 0.3576], ["H", 0.6667, 0.6667, 0.3576], ["H", 0.6667, 0.1667, 0.3576], ["H", 0.8333, 0.5, 0.3576], ["H", 0.0, 0.8333, 0.3576], ["H", 1.0, 0.3333, 0.3576], ["Ga", 0.0051, 0.499, 0.9988], ["Ga", 0.1722, 0.8328, 0.9982], ["Ga", 0.0009, 0.9968, 0.9971], ["Ga", 0.1682, 0.3299, 0.9991], ["Ga", 0.3357, 0.664, 0.9986], ["Ga", 0.3331, 0.1598, 0.9988], ["Ga", 0.5006, 0.4962, 0.9993], ["Ga", 0.6665, 0.8284, 0.9998], ["Ga", 0.5057, 0.9975, 0.9993], ["Ga", 0.668, 0.3299, 0.0077], ["Ga", 0.8392, 0.6671, 0.9995], ["Ga", 0.8371, 0.1656, 1.0], ["N", 0.169, 0.6644, 0.0139], ["N", 0.3381, 0.9983, 0.0142], ["N", 0.1684, 0.1641, 0.0135], ["N", 0.3347, 0.4963, 0.0136], ["N", 0.5007, 0.8289, 0.014], ["N", 0.4995, 0.3292, 0.0137], ["N", 0.6687, 0.6614, 0.0138], ["N", 0.834, 0.997, 0.0137], ["N", 0.6714, 0.1653, 0.0151], ["N", 0.8369, 0.4983, 0.0135], ["N", 0.004, 0.8324, 0.014], ["N", 0.0035, 0.3327, 0.0139], ["Ga", 0.1675, 0.667, 0.0574], ["Ga", 0.3336, 0.9994, 0.0575], ["Ga", 0.1665, 0.166, 0.0572], ["Ga", 0.3329, 0.4997, 0.0575], ["Ga", 0.4998, 0.8323, 0.0576], ["Ga", 0.4977, 0.3327, 0.0585], ["Ga", 0.667, 0.6664, 0.0576], ["Ga", 0.8341, 0.9994, 0.0574], ["Ga", 0.6671, 0.1643, 0.059], ["Ga", 0.836, 0.5022, 0.0585], ["Ga", 0.0013, 0.8343, 0.0574], ["Ga", 0.0008, 0.3335, 0.0577], ["N", 0.0, 0.5, 0.0723], ["N", 0.1667, 0.8333, 0.0723], ["N", 0.0, 0.0, 0.0723], ["N", 0.1667, 0.3333, 0.0723], ["N", 0.3333, 0.6667, 0.0723], ["N", 0.3333, 0.1667, 0.0723], ["N", 0.5, 0.5, 0.0723], ["N", 0.6667, 0.8333, 0.0723], ["N", 0.5, 0.0, 0.0723], ["N", 0.6667, 0.3333, 0.0723], ["N", 0.8333, 0.6667, 0.0723], ["N", 0.8333, 0.1667, 0.0723], ["Ga", 0.0, 0.5, 0.116], ["Ga", 0.1667, 0.8333, 0.116], ["Ga", 0.0, 0.0, 0.116], ["Ga", 0.1667, 0.3333, 0.116], ["Ga", 0.3333, 0.6667, 0.116], ["Ga", 0.3333, 0.1667, 0.116], ["Ga", 0.5, 0.5, 0.116], ["Ga", 0.6667, 0.8333, 0.116], ["Ga", 0.5, 0.0, 0.116], ["Ga", 0.6667, 0.3333, 0.116], ["Ga", 0.8333, 0.6667, 0.116], ["Ga", 0.8333, 0.1667, 0.116], ["N", 0.1667, 0.6667, 0.1303], ["N", 0.3333, 1.0, 0.1303], ["N", 0.1667, 0.1667, 0.1303], ["N", 0.3333, 0.5, 0.1303], ["N", 0.5, 0.8333, 0.1303], ["N", 0.5, 0.3333, 0.1303], ["N", 0.6667, 0.6667, 0.1303], ["N", 0.8333, 1.0, 0.1303], ["N", 0.6667, 0.1667, 0.1303], ["N", 0.8333, 0.5, 0.1303], ["N", 0.0, 0.8333, 0.1303], ["N", 1.0, 0.3333, 0.1303], ["Ga", 0.1667, 0.6667, 0.174], ["Ga", 0.3333, 1.0, 0.174], ["Ga", 0.1667, 0.1667, 0.174], ["Ga", 0.3333, 0.5, 0.174], ["Ga", 0.5, 0.8333, 0.174], ["Ga", 0.5, 0.3333, 0.174], ["Ga", 0.6667, 0.6667, 0.174], ["Ga", 0.8333, 1.0, 0.174], ["Ga", 0.6667, 0.1667, 0.174], ["Ga", 0.8333, 0.5, 0.174], ["Ga", 0.0, 0.8333, 0.174], ["Ga", 1.0, 0.3333, 0.174], ["N", 0.0, 0.5, 0.1883], ["N", 0.1667, 0.8333, 0.1883], ["N", 0.0, 0.0, 0.1883], ["N", 0.1667, 0.3333, 0.1883], ["N", 0.3333, 0.6667, 0.1883], ["N", 0.3333, 0.1667, 0.1883], ["N", 0.5, 0.5, 0.1883], ["N", 0.6667, 0.8333, 0.1883], ["N", 0.5, 0.0, 0.1883], ["N", 0.6667, 0.3333, 0.1883], ["N", 0.8333, 0.6667, 0.1883], ["N", 0.8333, 0.1667, 0.1883], ["Ga", 0.0, 0.5, 0.232], ["Ga", 0.1667, 0.8333, 0.232], ["Ga", 0.0, 0.0, 0.232], ["Ga", 0.1667, 0.3333, 0.232], ["Ga", 0.3333, 0.6667, 0.232], ["Ga", 0.3333, 0.1667, 0.232], ["Ga", 0.5, 0.5, 0.232], ["Ga", 0.6667, 0.8333, 0.232], ["Ga", 0.5, 0.0, 0.232], ["Ga", 0.6667, 0.3333, 0.232], ["Ga", 0.8333, 0.6667, 0.232], ["Ga", 0.8333, 0.1667, 0.232], ["N", 0.1667, 0.6667, 0.2463], ["N", 0.3333, 1.0, 0.2463], ["N", 0.1667, 0.1667, 0.2463], ["N", 0.3333, 0.5, 0.2463], ["N", 0.5, 0.8333, 0.2463], ["N", 0.5, 0.3333, 0.2463], ["N", 0.6667, 0.6667, 0.2463], ["N", 0.8333, 1.0, 0.2463], ["N", 0.6667, 0.1667, 0.2463], ["N", 0.8333, 0.5, 0.2463], ["N", 0.0, 0.8333, 0.2463], ["N", 1.0, 0.3333, 0.2463], ["H", 0.3333, 1.0, 0.2691], ["H", 0.1667, 0.1667, 0.2691], ["H", 0.3333, 0.5, 0.2691], ["H", 0.5, 0.8333, 0.2691], ["H", 0.6667, 0.6667, 0.2691], ["H", 0.6667, 0.1667, 0.2691], ["H", 0.8333, 0.5, 0.2691], ["H", 0.0, 0.8333, 0.2691], ["H", 1.0, 0.3333, 0.2691], ["O", 0.4956, 0.339, 0.779], ["O", 0.1061, 0.3797, 0.8326], ["O", 0.6865, 0.0021, 0.7217], ["Tm", 0.1706, 0.3304, 0.7532], ["Sc", 0.1779, 0.6665, 0.9352], ["Tm", 0.91, 0.382, 0.8264], ["O", 0.8393, 0.4738, 0.7912], ["O", 0.3273, 0.8131, 0.7213], ["Sc", 0.553, 0.6585, 0.8118], ["O", 0.0052, 0.1725, 0.7174], ["O", 0.8521, 0.3212, 0.9019], ["O", 0.305, 0.7245, 0.8423], ["Sc", 0.6075, 0.3056, 0.8129], ["Sc", 0.145, 0.3176, 0.8763], ["N", 0.3541, 0.503, 0.7785], ["O", 0.6604, 0.9694, 0.8981], ["N", 0.6709, 0.3344, 0.6689], ["Sc", 0.9979, 0.172, 0.8107], ["Tm", 0.6727, 0.1539, 0.8799], ["N", 0.0024, 0.996, 0.9551], ["O", 0.4822, 0.1364, 0.8959], ["Tm", 0.3426, 0.4951, 0.9305], ["O", 0.5013, 0.4926, 0.9578], ["N", 0.1737, 0.6372, 0.7776], ["Sc", 0.5063, 0.3366, 0.6918], ["O", 0.1797, 0.9903, 0.7221], ["O", 0.6698, 0.8151, 0.9586], ["Sc", 0.9895, 0.3335, 0.9338], ["Sc", 0.8433, 0.0028, 0.6935], ["Sc", 0.6838, 0.9893, 0.8188], ["O", 0.8333, 0.6603, 0.6687], ["O", 0.9983, 0.992, 0.6682], ["O", 0.6499, 0.1608, 0.7938], ["Tm", 0.6743, 0.6509, 0.9356], ["N", 0.1831, 0.8307, 0.9563], ["O", 0.8511, 0.1767, 0.9588], ["Sc", 0.4953, 0.8132, 0.8797], ["Sc", 0.1618, 0.6531, 0.6913], ["Sc", 0.3433, 0.496, 0.6937], ["N", 0.5077, 0.6635, 0.7224], ["O", 0.3271, 0.6462, 0.9571], ["O", 0.9287, 0.8374, 0.8448], ["Sc", 0.2494, 0.5609, 0.8153], ["Tm", 0.7805, 0.1623, 0.7601], ["Sc", 0.0153, 0.8293, 0.9369], ["N", 0.3363, 0.3272, 0.7222], ["O", 0.5341, 0.9897, 0.846], ["O", 0.9837, 0.5931, 0.8456], ["O", 0.0142, 0.4972, 0.9571], ["Tm", 0.1243, 0.9804, 0.813], ["N", 0.4985, 0.499, 0.6684], ["O", 0.3318, 0.1526, 0.9573], ["O", 0.838, 0.1612, 0.6681], ["Tm", 0.9975, 0.8215, 0.696], ["Tm", 0.6673, 0.1696, 0.6938], ["O", 0.3014, 0.9815, 0.7839], ["O", 0.0039, 0.1567, 0.903], ["Sc", 0.982, 0.4963, 0.759], ["O", 0.3252, 0.808, 0.9011], ["N", 0.8312, 0.025, 0.7845], ["O", 0.5362, 0.0167, 0.9597], ["O", 0.5091, 0.9952, 0.6672], ["Tm", 0.8589, 0.5041, 0.8879], ["Tm", 0.7101, 0.844, 0.7565], ["O", 0.8435, 0.3329, 0.7223], ["Sc", 0.0043, 0.3355, 0.6918], ["Tm", 0.4982, 0.4456, 0.8704], ["Tm", 0.8068, 0.9947, 0.9348], ["Sc", 0.6632, 0.6582, 0.6921], ["O", 0.8445, 0.8413, 0.9048], ["O", 0.1575, 0.9962, 0.9021], ["O", 0.5214, 0.6451, 0.8957], ["O", 0.4931, 0.1614, 0.7189], ["O", 0.335, 0.6606, 0.6684], ["Sc", 0.3675, 0.6812, 0.757], ["Tm", 0.347, 0.1587, 0.7547], ["Tm", 0.5051, 0.826, 0.6951], ["O", 0.6762, 0.5832, 0.8341], ["O", 0.8475, 0.6649, 0.9577], ["O", 0.337, 0.1613, 0.667], ["Sc", 0.8298, 0.4904, 0.6933], ["O", 0.1071, 0.13, 0.845], ["N", 0.4362, 0.2634, 0.8382], ["O", 0.1589, 0.4699, 0.9041], ["O", 0.6396, 0.8112, 0.8438], ["O", 0.9822, 0.3228, 0.7777], ["O", 0.7, 0.5521, 0.8939], ["O", 0.0069, 0.6508, 0.7231], ["O", 0.8265, 0.8373, 0.717], ["Sc", 0.5232, 0.5018, 0.7518], ["O", 0.73, 0.3445, 0.8502], ["O", 0.0039, 0.7987, 0.7858], ["N", 0.1779, 0.1767, 0.7838], ["O", 0.1648, 0.4848, 0.7192], ["O", 0.2438, 0.9372, 0.8446], ["Sc", 0.1724, 0.7596, 0.8696], ["O", 0.8436, 0.1617, 0.8392], ["Tm", 0.1729, 0.1649, 0.6934], ["Sc", 0.1758, 0.1596, 0.9359], ["Sc", 0.8702, 0.6541, 0.8145], ["Tm", 0.379, 0.0037, 0.9352], ["O", 0.1691, 0.3313, 0.6676], ["Sc", 0.3397, 0.3322, 0.8099], ["Tm", 0.1611, 0.8099, 0.757], ["O", 0.6734, 0.6586, 0.7773], ["O", 0.6605, 0.5, 0.7175], ["Tm", 0.3342, 0.987, 0.6915], ["O", 0.6763, 0.838, 0.6678], ["O", 0.1695, 0.3265, 0.9562], ["O", 0.0363, 0.6856, 0.9043], ["Sc", 0.0023, 0.9944, 0.8796], ["Sc", 0.7389, 0.7327, 0.8681], ["N", 0.9961, 0.4917, 0.6693], ["Sc", 0.3293, 0.1312, 0.8732], ["Sc", 0.3837, 0.901, 0.8164], ["N", 0.1608, 0.8177, 0.6689], ["N", 0.309, 0.309, 0.8951], ["O", 0.3912, 0.5075, 0.8374], ["N", 0.5139, 0.8171, 0.7876]]}, "structure_after_r2scan": {"lattice_angstrom": [[9.567, 5.524, 0.0], [-9.567, 5.524, 0.0], [0.0, 0.0, 44.773]], "sites_fractional": [["Ga", 0.9972, 0.5012, 0.6278], ["Ga", 0.1634, 0.8303, 0.6277], ["Ga", 0.9984, 0.9989, 0.6259], ["Ga", 0.1662, 0.3363, 0.6257], ["Ga", 0.3304, 0.6655, 0.6262], ["Ga", 0.3348, 0.1687, 0.6251], ["Ga", 0.4981, 0.5004, 0.6274], ["Ga", 0.6665, 0.834, 0.626], ["Ga", 0.5004, 0.0012, 0.6251], ["Ga", 0.6666, 0.337, 0.6275], ["Ga", 0.832, 0.6657, 0.6263], ["Ga", 0.833, 0.1687, 0.6259], ["N", 0.1655, 0.6659, 0.6121], ["N", 0.3321, 0.9994, 0.6124], ["N", 0.1653, 0.1673, 0.6127], ["N", 0.3321, 0.5011, 0.6119], ["N", 0.4989, 0.8328, 0.6126], ["N", 0.4996, 0.335, 0.6118], ["N", 0.6664, 0.6679, 0.6124], ["N", 0.8329, 0.0014, 0.6124], ["N", 0.6667, 0.1684, 0.6123], ["N", 0.8326, 0.5015, 0.6119], ["N", 0.9981, 0.8333, 0.6123], ["N", 0.9989, 0.3343, 0.6123], ["Ga", 0.1662, 0.6663, 0.5689], ["Ga", 0.3327, 0.9994, 0.5687], ["Ga", 0.1665, 0.1669, 0.5686], ["Ga", 0.3336, 0.5003, 0.5686], ["Ga", 0.4996, 0.8328, 0.5686], ["Ga", 0.5006, 0.334, 0.5687], ["Ga", 0.6668, 0.6664, 0.5688], ["Ga", 0.8333, 0.0002, 0.5686], ["Ga", 0.6669, 0.1675, 0.5687], ["Ga", 0.8334, 0.5001, 0.5688], ["Ga", 0.9998, 0.8328, 0.5688], ["Ga", 1.0, 0.3341, 0.5687], ["N", 0.0, 0.5, 0.5544], ["N", 0.1667, 0.8333, 0.5544], ["N", 0.0, 0.0, 0.5544], ["N", 0.1667, 0.3333, 0.5544], ["N", 0.3333, 0.6667, 0.5544], ["N", 0.3333, 0.1667, 0.5544], ["N", 0.5, 0.5, 0.5544], ["N", 0.6667, 0.8333, 0.5544], ["N", 0.5, 0.0, 0.5544], ["N", 0.6667, 0.3333, 0.5544], ["N", 0.8333, 0.6667, 0.5544], ["N", 0.8333, 0.1667, 0.5544], ["Ga", 0.0, 0.5, 0.5106], ["Ga", 0.1667, 0.8333, 0.5106], ["Ga", 0.0, 0.0, 0.5106], ["Ga", 0.1667, 0.3333, 0.5106], ["Ga", 0.3333, 0.6667, 0.5106], ["Ga", 0.3333, 0.1667, 0.5106], ["Ga", 0.5, 0.5, 0.5106], ["Ga", 0.6667, 0.8333, 0.5106], ["Ga", 0.5, 0.0, 0.5106], ["Ga", 0.6667, 0.3333, 0.5106], ["Ga", 0.8333, 0.6667, 0.5106], ["Ga", 0.8333, 0.1667, 0.5106], ["N", 0.1667, 0.6667, 0.4963], ["N", 0.3333, 1.0, 0.4963], ["N", 0.1667, 0.1667, 0.4963], ["N", 0.3333, 0.5, 0.4963], ["N", 0.5, 0.8333, 0.4963], ["N", 0.5, 0.3333, 0.4963], ["N", 0.6667, 0.6667, 0.4963], ["N", 0.8333, 1.0, 0.4963], ["N", 0.6667, 0.1667, 0.4963], ["N", 0.8333, 0.5, 0.4963], ["N", 0.0, 0.8333, 0.4963], ["N", 1.0, 0.3333, 0.4963], ["Ga", 0.1667, 0.6667, 0.4526], ["Ga", 0.3333, 1.0, 0.4526], ["Ga", 0.1667, 0.1667, 0.4526], ["Ga", 0.3333, 0.5, 0.4526], ["Ga", 0.5, 0.8333, 0.4526], ["Ga", 0.5, 0.3333, 0.4526], ["Ga", 0.6667, 0.6667, 0.4526], ["Ga", 0.8333, 1.0, 0.4526], ["Ga", 0.6667, 0.1667, 0.4526], ["Ga", 0.8333, 0.5, 0.4526], ["Ga", 0.0, 0.8333, 0.4526], ["Ga", 1.0, 0.3333, 0.4526], ["N", 0.0, 0.5, 0.4383], ["N", 0.1667, 0.8333, 0.4383], ["N", 0.0, 0.0, 0.4383], ["N", 0.1667, 0.3333, 0.4383], ["N", 0.3333, 0.6667, 0.4383], ["N", 0.3333, 0.1667, 0.4383], ["N", 0.5, 0.5, 0.4383], ["N", 0.6667, 0.8333, 0.4383], ["N", 0.5, 0.0, 0.4383], ["N", 0.6667, 0.3333, 0.4383], ["N", 0.8333, 0.6667, 0.4383], ["N", 0.8333, 0.1667, 0.4383], ["Ga", 0.0, 0.5, 0.3946], ["Ga", 0.1667, 0.8333, 0.3946], ["Ga", 0.0, 0.0, 0.3946], ["Ga", 0.1667, 0.3333, 0.3946], ["Ga", 0.3333, 0.6667, 0.3946], ["Ga", 0.3333, 0.1667, 0.3946], ["Ga", 0.5, 0.5, 0.3946], ["Ga", 0.6667, 0.8333, 0.3946], ["Ga", 0.5, 0.0, 0.3946], ["Ga", 0.6667, 0.3333, 0.3946], ["Ga", 0.8333, 0.6667, 0.3946], ["Ga", 0.8333, 0.1667, 0.3946], ["N", 0.1667, 0.6667, 0.3803], ["N", 0.3333, 1.0, 0.3803], ["N", 0.1667, 0.1667, 0.3803], ["N", 0.3333, 0.5, 0.3803], ["N", 0.5, 0.8333, 0.3803], ["N", 0.5, 0.3333, 0.3803], ["N", 0.6667, 0.6667, 0.3803], ["N", 0.8333, 1.0, 0.3803], ["N", 0.6667, 0.1667, 0.3803], ["N", 0.8333, 0.5, 0.3803], ["N", 0.0, 0.8333, 0.3803], ["N", 1.0, 0.3333, 0.3803], ["H", 0.3333, 1.0, 0.3576], ["H", 0.1667, 0.1667, 0.3576], ["H", 0.3333, 0.5, 0.3576], ["H", 0.5, 0.8333, 0.3576], ["H", 0.6667, 0.6667, 0.3576], ["H", 0.6667, 0.1667, 0.3576], ["H", 0.8333, 0.5, 0.3576], ["H", 0.0, 0.8333, 0.3576], ["H", 1.0, 0.3333, 0.3576], ["Ga", 0.0038, 0.5008, 0.9996], ["Ga", 0.1699, 0.8343, 0.9985], ["Ga", 0.9991, 0.9986, 0.9974], ["Ga", 0.1668, 0.3316, 0.9996], ["Ga", 0.3335, 0.6663, 0.9992], ["Ga", 0.3317, 0.1615, 0.9989], ["Ga", 0.4993, 0.4988, 0.9997], ["Ga", 0.6656, 0.8308, 0.0006], ["Ga", 0.5038, 0.9992, 0.9998], ["Ga", 0.6673, 0.3316, 0.0074], ["Ga", 0.8374, 0.6691, 0.9999], ["Ga", 0.8362, 0.1673, 0.001], ["N", 0.1676, 0.6664, 0.0144], ["N", 0.3366, 0.0001, 0.0145], ["N", 0.1676, 0.166, 0.0138], ["N", 0.3334, 0.4986, 0.0139], ["N", 0.4994, 0.8306, 0.0144], ["N", 0.4989, 0.3311, 0.0138], ["N", 0.6676, 0.6633, 0.0143], ["N", 0.8329, 0.9987, 0.0144], ["N", 0.6701, 0.1671, 0.0155], ["N", 0.8356, 0.5001, 0.0139], ["N", 0.0023, 0.834, 0.0142], ["N", 0.0029, 0.3347, 0.0146], ["Ga", 0.1674, 0.6675, 0.0575], ["Ga", 0.3332, 0.9996, 0.0575], ["Ga", 0.1661, 0.1661, 0.0572], ["Ga", 0.3327, 0.5, 0.0575], ["Ga", 0.4995, 0.8325, 0.0577], ["Ga", 0.4975, 0.3327, 0.0583], ["Ga", 0.667, 0.6665, 0.0577], ["Ga", 0.834, 0.9994, 0.0576], ["Ga", 0.6669, 0.1647, 0.059], ["Ga", 0.8358, 0.5022, 0.0584], ["Ga", 0.0012, 0.8345, 0.0573], ["Ga", 0.001, 0.3338, 0.0578], ["N", 0.0, 0.5, 0.0723], ["N", 0.1667, 0.8333, 0.0723], ["N", 0.0, 0.0, 0.0723], ["N", 0.1667, 0.3333, 0.0723], ["N", 0.3333, 0.6667, 0.0723], ["N", 0.3333, 0.1667, 0.0723], ["N", 0.5, 0.5, 0.0723], ["N", 0.6667, 0.8333, 0.0723], ["N", 0.5, 0.0, 0.0723], ["N", 0.6667, 0.3333, 0.0723], ["N", 0.8333, 0.6667, 0.0723], ["N", 0.8333, 0.1667, 0.0723], ["Ga", 0.0, 0.5, 0.116], ["Ga", 0.1667, 0.8333, 0.116], ["Ga", 0.0, 0.0, 0.116], ["Ga", 0.1667, 0.3333, 0.116], ["Ga", 0.3333, 0.6667, 0.116], ["Ga", 0.3333, 0.1667, 0.116], ["Ga", 0.5, 0.5, 0.116], ["Ga", 0.6667, 0.8333, 0.116], ["Ga", 0.5, 0.0, 0.116], ["Ga", 0.6667, 0.3333, 0.116], ["Ga", 0.8333, 0.6667, 0.116], ["Ga", 0.8333, 0.1667, 0.116], ["N", 0.1667, 0.6667, 0.1303], ["N", 0.3333, 1.0, 0.1303], ["N", 0.1667, 0.1667, 0.1303], ["N", 0.3333, 0.5, 0.1303], ["N", 0.5, 0.8333, 0.1303], ["N", 0.5, 0.3333, 0.1303], ["N", 0.6667, 0.6667, 0.1303], ["N", 0.8333, 1.0, 0.1303], ["N", 0.6667, 0.1667, 0.1303], ["N", 0.8333, 0.5, 0.1303], ["N", 0.0, 0.8333, 0.1303], ["N", 1.0, 0.3333, 0.1303], ["Ga", 0.1667, 0.6667, 0.174], ["Ga", 0.3333, 1.0, 0.174], ["Ga", 0.1667, 0.1667, 0.174], ["Ga", 0.3333, 0.5, 0.174], ["Ga", 0.5, 0.8333, 0.174], ["Ga", 0.5, 0.3333, 0.174], ["Ga", 0.6667, 0.6667, 0.174], ["Ga", 0.8333, 1.0, 0.174], ["Ga", 0.6667, 0.1667, 0.174], ["Ga", 0.8333, 0.5, 0.174], ["Ga", 0.0, 0.8333, 0.174], ["Ga", 1.0, 0.3333, 0.174], ["N", 0.0, 0.5, 0.1883], ["N", 0.1667, 0.8333, 0.1883], ["N", 0.0, 0.0, 0.1883], ["N", 0.1667, 0.3333, 0.1883], ["N", 0.3333, 0.6667, 0.1883], ["N", 0.3333, 0.1667, 0.1883], ["N", 0.5, 0.5, 0.1883], ["N", 0.6667, 0.8333, 0.1883], ["N", 0.5, 0.0, 0.1883], ["N", 0.6667, 0.3333, 0.1883], ["N", 0.8333, 0.6667, 0.1883], ["N", 0.8333, 0.1667, 0.1883], ["Ga", 0.0, 0.5, 0.232], ["Ga", 0.1667, 0.8333, 0.232], ["Ga", 0.0, 0.0, 0.232], ["Ga", 0.1667, 0.3333, 0.232], ["Ga", 0.3333, 0.6667, 0.232], ["Ga", 0.3333, 0.1667, 0.232], ["Ga", 0.5, 0.5, 0.232], ["Ga", 0.6667, 0.8333, 0.232], ["Ga", 0.5, 0.0, 0.232], ["Ga", 0.6667, 0.3333, 0.232], ["Ga", 0.8333, 0.6667, 0.232], ["Ga", 0.8333, 0.1667, 0.232], ["N", 0.1667, 0.6667, 0.2463], ["N", 0.3333, 1.0, 0.2463], ["N", 0.1667, 0.1667, 0.2463], ["N", 0.3333, 0.5, 0.2463], ["N", 0.5, 0.8333, 0.2463], ["N", 0.5, 0.3333, 0.2463], ["N", 0.6667, 0.6667, 0.2463], ["N", 0.8333, 1.0, 0.2463], ["N", 0.6667, 0.1667, 0.2463], ["N", 0.8333, 0.5, 0.2463], ["N", 0.0, 0.8333, 0.2463], ["N", 1.0, 0.3333, 0.2463], ["H", 0.3333, 1.0, 0.2691], ["H", 0.1667, 0.1667, 0.2691], ["H", 0.3333, 0.5, 0.2691], ["H", 0.5, 0.8333, 0.2691], ["H", 0.6667, 0.6667, 0.2691], ["H", 0.6667, 0.1667, 0.2691], ["H", 0.8333, 0.5, 0.2691], ["H", 0.0, 0.8333, 0.2691], ["H", 1.0, 0.3333, 0.2691], ["O", 0.4865, 0.3443, 0.7799], ["O", 0.0937, 0.3807, 0.833], ["O", 0.6809, 0.0069, 0.7218], ["Tm", 0.1605, 0.3334, 0.7536], ["Sc", 0.1687, 0.6668, 0.9353], ["Tm", 0.8932, 0.376, 0.8247], ["O", 0.8356, 0.482, 0.7903], ["O", 0.3215, 0.8185, 0.7215], ["Sc", 0.5442, 0.6618, 0.8119], ["O", 0.999, 0.1778, 0.7174], ["O", 0.8359, 0.3207, 0.9042], ["O", 0.2978, 0.7249, 0.8433], ["Sc", 0.6003, 0.3182, 0.814], ["Sc", 0.134, 0.3192, 0.8768], ["N", 0.3474, 0.5091, 0.7794], ["O", 0.6439, 0.9692, 0.8992], ["N", 0.6661, 0.3415, 0.6692], ["Sc", 0.9908, 0.1748, 0.8114], ["Tm", 0.6634, 0.1549, 0.8794], ["N", 0.9955, 0.9977, 0.9557], ["O", 0.4737, 0.14, 0.896], ["Tm", 0.3343, 0.4982, 0.9311], ["O", 0.496, 0.4981, 0.9585], ["N", 0.1673, 0.6432, 0.7784], ["Sc", 0.5013, 0.3431, 0.6918], ["O", 0.1749, 0.996, 0.7221], ["O", 0.6671, 0.8196, 0.9598], ["Sc", 0.9798, 0.3344, 0.9343], ["Sc", 0.8378, 0.0086, 0.6936], ["Sc", 0.6768, 0.9915, 0.8198], ["O", 0.8273, 0.6654, 0.6689], ["O", 0.9926, 0.9971, 0.6684], ["O", 0.6604, 0.1817, 0.7969], ["Tm", 0.6688, 0.6555, 0.9355], ["N", 0.1754, 0.8319, 0.9568], ["O", 0.8477, 0.1785, 0.9604], ["Sc", 0.4836, 0.8109, 0.8797], ["Sc", 0.1574, 0.6588, 0.6914], ["Sc", 0.3371, 0.5017, 0.6942], ["N", 0.5021, 0.668, 0.7231], ["O", 0.3181, 0.6486, 0.9581], ["O", 0.9254, 0.8382, 0.8456], ["Sc", 0.2377, 0.562, 0.8159], ["Tm", 0.7722, 0.1686, 0.7606], ["Sc", 0.0091, 0.8322, 0.9368], ["N", 0.3311, 0.3334, 0.7227], ["O", 0.5238, 0.9896, 0.8461], ["O", 0.976, 0.5925, 0.845], ["O", 0.0094, 0.4984, 0.9583], ["Tm", 0.1185, 0.9836, 0.8138], ["N", 0.4922, 0.5045, 0.6689], ["O", 0.3259, 0.1527, 0.9577], ["O", 0.8342, 0.1668, 0.6682], ["Tm", 0.9914, 0.8273, 0.6962], ["Tm", 0.6639, 0.176, 0.694], ["O", 0.2953, 0.987, 0.7846], ["O", 0.9946, 0.1596, 0.9042], ["Sc", 0.9777, 0.5023, 0.7584], ["O", 0.3151, 0.8084, 0.9015], ["N", 0.8228, 0.0304, 0.7855], ["O", 0.5304, 0.0196, 0.9603], ["O", 0.5061, 0.001, 0.6675], ["Tm", 0.8503, 0.5038, 0.8873], ["Tm", 0.7049, 0.849, 0.7566], ["O", 0.8393, 0.3398, 0.7222], ["Sc", 0.999, 0.3411, 0.6919], ["Tm", 0.4894, 0.451, 0.8714], ["Tm", 0.796, 0.998, 0.9346], ["Sc", 0.658, 0.6636, 0.6922], ["O", 0.8346, 0.846, 0.9049], ["O", 0.1487, 0.9999, 0.9028], ["O", 0.5084, 0.6449, 0.8976], ["O", 0.489, 0.1681, 0.7194], ["O", 0.3294, 0.6651, 0.6687], ["Sc", 0.3602, 0.6853, 0.7576], ["Tm", 0.3421, 0.1635, 0.7551], ["Tm", 0.5, 0.8313, 0.6953], ["O", 0.6692, 0.5827, 0.834], ["O", 0.8418, 0.6692, 0.9584], ["O", 0.3337, 0.1683, 0.6671], ["Sc", 0.8245, 0.4975, 0.6935], ["O", 0.0983, 0.1325, 0.8459], ["N", 0.4271, 0.2688, 0.839], ["O", 0.1483, 0.4712, 0.9053], ["O", 0.6326, 0.8122, 0.8447], ["O", 0.9741, 0.3276, 0.778], ["O", 0.6947, 0.5579, 0.8942], ["O", 0.0016, 0.6572, 0.7233], ["O", 0.8203, 0.8426, 0.7171], ["Sc", 0.5176, 0.5067, 0.7521], ["O", 0.7221, 0.3484, 0.8511], ["O", 0.9993, 0.8042, 0.7864], ["N", 0.17, 0.1822, 0.7849], ["O", 0.1573, 0.4905, 0.7198], ["O", 0.2372, 0.9397, 0.8455], ["Sc", 0.1627, 0.7604, 0.8695], ["O", 0.8348, 0.1602, 0.8413], ["Tm", 0.1677, 0.1706, 0.6932], ["Sc", 0.1699, 0.1617, 0.9363], ["Sc", 0.8663, 0.6572, 0.8143], ["Tm", 0.3741, 0.0044, 0.9346], ["O", 0.164, 0.3381, 0.6679], ["Sc", 0.3318, 0.3376, 0.8103], ["Tm", 0.1554, 0.8166, 0.757], ["O", 0.6656, 0.6632, 0.7777], ["O", 0.655, 0.5061, 0.7177], ["Tm", 0.3307, 0.9939, 0.6915], ["O", 0.6715, 0.8425, 0.6681], ["O", 0.1643, 0.3277, 0.9573], ["O", 0.028, 0.6874, 0.9044], ["Sc", 0.9936, 0.9984, 0.8802], ["Sc", 0.7365, 0.7352, 0.8675], ["N", 0.9905, 0.4973, 0.6696], ["Sc", 0.3201, 0.1337, 0.8735], ["Sc", 0.3745, 0.8991, 0.8166], ["N", 0.1558, 0.8229, 0.6692], ["N", 0.2979, 0.3112, 0.8964], ["O", 0.3828, 0.5126, 0.8382], ["N", 0.5055, 0.8219, 0.789]]}, "definitions": "The barrier for holes is the channel's valence edge less the insulator's, and that for electrons is the insulator's conduction edge less the channel's. By our own rule, the glass's valence edge passes over one filled level for every 20 anions, which in oxides usually puts it 0.2 to 0.7 eV under the highest, and with nitrogen can put it further. Its conduction edge passes over up to as many empty levels that are spread over fewer than ten atoms.", "run_times": ["r²SCAN and HSE06 on the channel's crystal in our DFT code (4 atoms): 11 s on 16 vCPUs (Intel Xeon).", "melt, quench and vibrations of the glass with PET-MAD, 6 runs (106 atoms): 1,634 to 2,168 s each on 4 vCPUs (AMD EPYC).", "r²SCAN relaxation of the glass in our DFT code, 6 runs (106 atoms): 230 to 506 s each on 16 vCPUs (Intel Xeon).", "levels of the glass in our DFT code, once with HSE06 and twice with dielectric-dependent PBE0, 6 runs (106 atoms): 268 to 772 s each on 16 vCPUs (AMD EPYC, Intel Xeon).", "melt and quench of the insulator on the channel with PET-MAD, 10 runs (287 atoms): 569 to 1,670 s each on 16 vCPUs (AMD EPYC, Intel Xeon).", "r²SCAN relaxation of the stack in our DFT code, 10 runs (377 atoms): 504 to 1,562 s each on 16 vCPUs (Intel Xeon)."]}